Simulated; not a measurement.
{"formula": "SrCaF4", "space_group": "R-3m", "property": "point defect", "of": {"defect": "Y on Ca's site"}, "method": {"name": "HSE06 supercell at one k-point, with the atoms held where r²SCAN left them after a search in PBEsol, and corrected for its size", "program": "VASP 6.6.1, with our DFT code for the band gap and the permittivities, and pydefect 0.10.1 for the correction"}, "notes": ["Charges from +1 to −1 were calculated, in a supercell of 66 atoms whose images lie 10.5 Å apart. There, at one mean-value k-point, away from Γ, VASP relaxed eleven defect structures with PBEsol, and then, with r²SCAN, the best at each charge that the defect held. A relaxation stops, often at its first step in the second functional, once it is predicted to gain under 4 meV more in the first or 8 meV in the second, and that gain is counted. One that runs out of steps may have up to 50 meV left. The size correction (after Kumagai and Oba) uses a static permittivity of 6.8 to 7.6 by axis.", "Only the nearest neighbours are listed, so longer bonds may be left out.", "The remaining notes are on the crystal's structure and ground state.", "The gap of a halide in r²SCAN is typically 25 to 35% too narrow, by our tests."], "caution": "Some of these results are doubtful; see the notes after them.", "values": {"host_band_gap_eV": 9.04, "stable_charges": [1, 0], "further_charges_may_be_stable": true, "transition_levels": [{"charges": "+1/0", "above_valence_band_eV": null, "below_conduction_band_eV": null}]}, "structure": {"cell": {"a": 3.979, "c": 19.408}, "sites": [["Sr", "3a", 0, 0, 0], ["Ca", "3b", 0, 0, 0.5], ["F", "6c", 0, 0, 0.1292], ["F", "6c", 0, 0, 0.3794]], "relaxed_in": "r²SCAN", "starting_structure": "a calculated one from the Alexandria database"}, "ground_state": {"method": "r²SCAN", "program": "our DFT code", "energy_above_hull_meV_per_atom": 15, "magnetic_order": "none"}, "notes_on_the_results": {"notes": ["VASP then ran HSE06 on two of the defect's structures and on the perfect cell, with the atoms held. Those are the states that were stable in r²SCAN or might become so, and the hybrid hasn't tested any other charge. The valence-band top is the perfect cell's highest level, moved by r²SCAN's step from its k-point to the true top, and the gap of 9.0 eV is HSE06's by our DFT code.", "As the Fermi level rises through the gap, the defect's charge goes from +1 to 0. (+1/0) isn't settled: at a charge of 0, the study in r²SCAN, with self-interaction taken out, traps its electron, and the hybrid binds it less than that study does, and by under 0.6 eV if at all, on a structure from that study. It isn't known whether the defect can turn negative.", "Counting from the valence-band top, the study from r²SCAN's energies, in the same gap, has (+1/0) at 7.63 eV. That study's energy at a charge of 0 isn't plain r²SCAN's, whose self-interaction tends to spread a carrier. The trapped electron's energy is taken from its orbital, as calculated in the same structure without that carrier. Not all of that study's levels are settled.", "At a charge of +1, it has 8 F at 2.30 Å, where Ca had 8 F at 2.34 to 2.41 Å.", "With self-interaction taken out, the study in r²SCAN traps an electron 1.41 eV from the conduction-band bottom, at a charge of 0. Methods can differ by half an eV or more on such a carrier, even on one structure.", "These further numbers aren't settled. A state at a charge of 0 isn't counted, since a carrier is bound less than in r²SCAN with its self-interaction taken out. If it is counted, then by HSE06's own states, at +1 and 0, (+1/0) lies 0.11 eV below the conduction-band bottom.", "No starting structure put a second electron into the first one's distortion, so a state with two may lie lower than any here, which would deepen its level or add one.", "HSE06 often makes so wide a gap too narrow, by a few tenths of an eV or, in the widest, by over 2 eV, so levels may lie further from one edge or both than is given, and one just inside the true gap may be missed.", "Another form of this crystal is 1 meV per atom lower, so this one may be unstable to a distortion that this supercell can't hold."], "on_the_method": {"known_error": "Twenty donors' levels were 0.13 eV from measured ones on average, but the eight deeper than 0.1 eV were 0.3 off and the worst 1.2."}}, "run_times": {"this_property": ["Our DFT code, r²SCAN single point (6 atoms, 108 k-points): 5 s on 4 vCPUs (Intel Xeon).", "Our DFT code, HSE06 single point with band energies (6 atoms, 64 k-points, bands at 1 k-point): 9 s on 16 vCPUs (AMD EPYC).", "Our DFT code, r²SCAN single point with band energies (6 atoms, 256 k-points, bands at 4 k-points): 8 s on 4 vCPUs (Intel Xeon).", "Our DFT code, r²SCAN DFPT Γ-point phonons, permittivity and Born charges with their ground state (6 atoms, 108 k-points, further k-points of its own for the field's response): 30 s on 4 vCPUs (Intel Xeon).", "pydefect, finite-size charge corrections, 16 runs: 2 to 3 s each on 4 vCPUs (AMD EPYC), summing to 42 s.", "Its runs, timed or not, include those on the perfect crystal, and the semilocal search for the defect's structures."]}}